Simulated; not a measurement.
{"formula": "Pd8Ga2P", "space_group": "P4/mmm", "property": "optical response and colour of a metal", "method": {"name": "r²SCAN", "program": "dft", "known_error": "In our tests on 21 metals, its reflectance near 633 nm missed the measured one by 4 percentage points in the median, but by 19 to 28 in copper, TiN and AuAl₂, and in an earlier test by 38 in VN."}, "notes": ["The spectrum is that of independent particles, without local fields or spin–orbit coupling. The free electrons' damping isn't calculated, but taken as 0.1 eV. The transitions between bands are smeared by 0.1 eV, and their lifetimes, which would smooth peaks and dips, are left out.", "A reflectance is a flat surface's at normal incidence, and the colour is that of its mirror reflection in daylight. They and ε are means over polarisations. The film is free-standing and has that mean ε, and the sunlight is AM1.5G. The sphere is far smaller than the wavelength, and a value for a range is a mean over photon energy.", "The lowest plasmon is taken as the first energy at which ε₁ rises through zero with an ε₂ under 2, or under 5 if that zero is sharp."], "values": {"unscreened_plasma_energy_of_free_electrons_eV": 3.59, "least_unscreened_plasma_energy_over_polarisations_eV": 3.07, "polarisation_of_plasmon_and_onset": "across c", "lowest_plasmon_eV": null, "interband_onset_eV": null, "reflectance_percent": {"450 nm": 59, "550 nm": 65, "633 nm": 65, "650 nm": 65}, "permittivity_at_633_nm": {"ε1": -8.1, "ε2": 30}, "interband_ε2": {"0.5 eV": 41, "0.75 eV": 27, "1 eV": 34, "1.25 eV": 45, "1.5 eV": 42, "2 eV": 28, "3 eV": 12, "5 eV": 5.7}, "plasmonic_quality_−ε1/ε2_at_633_nm": 0.27, "colour_CIELAB": {"L*": 84, "a*": -2, "b*": 4, "C*": 5}, "sunlight_absorbed_by_an_opaque_piece_percent": 38, "daylight_through_a_10_nm_film_percent": 17, "width_of_hyperbolic_range_eV": 0.0, "absorption_of_a_small_sphere_in_water_um2_per_um3": {"400 to 700 nm": 14, "700 to 1350 nm": 3.1}, "mean_interband_ε2_from_800_to_2500_nm": 37}, "structure": {"cell": {"a": 3.89, "c": 10.703}, "sites": [["Pd", "2e", 0, 0.5, 0.5], ["Pd", "2g", 0, 0, 0.3175], ["Pd", "4i", 0, 0.5, 0.1324], ["Ga", "2h", 0.5, 0.5, 0.3191], ["P", "1a", 0, 0, 0]], "relaxed_in": "r²SCAN", "starting_structure": "a calculated one, made by putting other elements into a structure from the Materials Project or the Crystallography Open Database and relaxing it with the learned potential PET-OMat"}, "ground_state": {"method": "r²SCAN", "program": "dft", "energy_above_hull_meV_per_atom": 20, "magnetic_order": "none"}, "notes_on_the_results": {"notes": ["The free electrons' plasma energy is 3.59 eV (3.8 across c and 3.1 along c). The plasmon is given for light polarised across c, where the crystal conducts best. That polarisation's ε₁ first rises through zero at 0.72 eV, but with an ε₂ of 28 that is too damped to count as a plasmon. That polarisation has no plasmon up to 24 eV.", "Up to 8 eV, the mean ε₂ of the transitions between bands has a local peak of 46 at 1.4 eV. For light polarised across c, the ε₂ of the transitions between bands is already over 1 at 0.3 eV, the lowest energy that is looked at, so no onset is given.", "At 633 nm, depending on the polarisation, it reflects 67% across c and 61% along c, a contrast of 6 points.", "The absorption of a small sphere of it in water has no strong, clear peak between 0.5 and 5 eV, but rises to 81 μm² per μm³ by 5 eV. The sphere's plasmon needs ε₁ near −3.5 and a small ε₂.", "From 7.36 eV to 7.68 eV, ε₁ is negative for one polarisation and positive for another, and that is the widest of several such stretches. But to count as hyperbolic it has to be larger in size than ε₂ in both, and no such range is 0.05 eV wide. Within that stretch it comes nearest at 7.56 eV, where ε is −0.22 + 4.3i across c and 0.16 + 4.6i along c."]}, "run_times": {"this_property": ["r²SCAN single point with independent-particle optics (11 atoms, 384 k-points, 192-point k-mesh for the optics, 178 bands, k·p interpolation between the k-points): 1.7 min on 4 vCPUs (AMD EPYC)."]}}